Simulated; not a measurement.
{"formula": "Hf3MnRu2", "space_group": "P4/mmm", "property": "electric field gradients and quadrupole couplings", "method": {"name": "r²SCAN", "program": "dft", "known_error": "In our tests on 74 crystals, none a known magnet or with a U, 83 quadrupole couplings lay typically 10% from the measured ones, but small ones can be far off, and in four salts with nearly degenerate d orbitals Fe's Mössbauer splittings were mostly 1.6 to 3 times too large."}, "notes": ["Spin–orbit coupling is left out, which can move the gradients at and beside Hf. In our tests it moved some heavy elements' by next to nothing, and Bi's in Bi₂Se₃ by over half.", "The gradients are those of the magnetic state, whose order, uneven filling of the orbitals or slight distortion can give a site a gradient or an asymmetry that the structure's symmetry forbids.", "The remaining notes are on the crystal's structure and ground state.", "r²SCAN can give a metal moments that are too large, or that the real one lacks, and can choose the wrong order."], "caution": "Some of these results are doubtful; see the notes after them.", "structure": {"cell": {"a": 3.222, "c": 9.752}, "sites": [["Hf", "1a", 0, 0, 0], ["Hf", "2g", 0, 0, 0.331], ["Mn", "1d", 0.5, 0.5, 0.5], ["Ru", "2h", 0.5, 0.5, 0.1651]], "relaxed_in": "r²SCAN", "starting_structure": "a calculated one from the Alexandria database"}, "values": {"sites": null}, "ground_state": {"method": "r²SCAN", "program": "dft", "energy_above_hull_meV_per_atom": 49, "magnetic_order": "antiferromagnetic"}, "notes_on_the_results": {"notes": ["The gradients are for atoms at rest. Vzz is the tensor's principal value of largest size, in 10²¹ V/m², and η its asymmetry. C_Q is the size of eQVzz/h, for ⁵⁵Mn, which has spin 5/2 and Q = +330 mb (Stone, IAEA, INDC(NDS)-0833, 2021). A site's number counts its element's sites in the structure's order. None is given as a value, since a gradient at Mn didn't settle.", "The gradient at Mn didn't settle, since its Vzz of about +0.30 changes by 0.15 on a coarser mesh of k-points.", "Vzz at other sites: Hf1 −1.18, Hf2 +0.54, Ru +0.42. Vzz at Hf2 and Ru is unsure, since it changes much with the k-points.", "At another element's site that isn't called unsure, a coarser mesh of k-points may change the gradient by up to a quarter, or by 0.04 × 10²¹ V/m² where it is small."]}, "run_times": {"this_property": ["r²SCAN single point with electric field gradients, 2 runs (12 atoms, spin-polarised): 2.9 min (484 k-points) and 5.5 min (900 k-points) on 16 vCPUs (AMD EPYC)."]}}